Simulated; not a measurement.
{"formula": "La3GaO6", "space_group": "Cmc2_1", "property": "point defect", "of": {"defect": "O vacancy", "site": ["O", "8b", 0.159, 0.0114, 0.2719]}, "method": {"name": "HSE06 supercell at one k-point, with the atoms held where r²SCAN left them after a search in PBEsol, and corrected for its size", "program": "VASP 6.6.1, with our DFT code for the band gap and the permittivities, and pydefect 0.10.1 for the correction", "known_error": "Seven anion vacancies' levels were 0.5 eV from measured ones on average."}, "notes": ["The remaining notes are on the crystal's structure and ground state.", "The gap in r²SCAN is typically 20 to 30% too narrow, by our tests."], "caution": "Some of these results are doubtful; see the notes after them.", "values": {"host_band_gap_eV": 5.48, "stable_charges": [2, 1, 0], "further_charges_may_be_stable": true, "transition_levels": [{"charges": "+2/+1", "above_valence_band_eV": 3.6, "below_conduction_band_eV": 1.88}, {"charges": "+1/0", "above_valence_band_eV": 4.65, "below_conduction_band_eV": 0.83}]}, "structure": {"cell": {"a": 9.404, "b": 11.829, "c": 5.684}, "sites": [["La", "4a", 0, 0.1053, 0], ["La", "8b", 0.1937, 0.3929, 0.0375], ["Ga", "4a", 0, 0.3085, 0.5752], ["O", "4a", 0, 0.286, 0.2537], ["O", "4a", 0, 0.4547, 0.6992], ["O", "8b", 0.1516, 0.2402, 0.7365], ["O", "8b", 0.159, 0.0114, 0.2719]], "relaxed_in": "r²SCAN", "starting_structure": "a calculated one from the Materials Project"}, "ground_state": {"method": "r²SCAN", "program": "our DFT code", "energy_above_hull_meV_per_atom": 0, "magnetic_order": "none"}, "notes_on_the_results": {"notes": ["Charges from +2 to 0 were calculated, in a supercell of 60 atoms whose images lie 9.5 Å apart. There, at one mean-value k-point, away from Γ, VASP relaxed eight defect structures with PBEsol, and then, with r²SCAN, the best at each charge that the defect held. A relaxation stops, often at its first step in the second functional, once it is predicted to gain under 4 meV more in the first or 8 meV in the second, and that gain is counted. One that runs out of steps may have up to 50 meV left. The size correction (after Kumagai and Oba) uses a static permittivity of 16.4 to 18.5 by axis. Of three sites it is on the one that is lowest at a charge of +2, by 0.38 and 0.47 eV in PBEsol. Its other charges were started only there, and on another site its levels may differ. Of the four sites that O has, only three were calculated.", "VASP then ran HSE06 on three of the defect's structures and on the perfect cell, with the atoms held. Those are the states that were stable in r²SCAN or might become so, and the hybrid hasn't tested any other charge. The valence-band top is the perfect cell's highest level, moved by r²SCAN's step from its k-point to the true top, and the gap of 5.5 eV is HSE06's by our DFT code.", "As the Fermi level rises through the gap, the defect's charge goes from +2 to +1, then 0. (+2/+1) lies 3.60 eV above the valence-band top and 1.88 eV below the conduction-band bottom. (+1/0) lies 4.65 eV above the valence-band top and 0.83 eV below the conduction-band bottom. No negative state was found to be stable in the gap.", "Counting from the valence-band top, the study from r²SCAN's energies, in the same gap, has (+2/+1) at 3.52 eV; (+1/0) at 4.64 eV.", "At a charge of +2, its 4 nearest La (at first 2.34 to 2.42 Å away) move about 0.2 Å outwards, and its 2 nearest O (at first 2.86 Å away) move about 0.25 Å inwards. At a charge of +1, with one unpaired electron and 84% of the atoms' spin on four La, its 4 nearest La (at first 2.34 to 2.42 Å away) move about 0.1 Å outwards, and its 2 nearest O (at first 2.86 Å away) move about 0.15 Å inwards. At a charge of 0, its 4 nearest La (at first 2.34 to 2.42 Å away) move about 0.05 Å outwards, and its 2 nearest O (at first 2.86 Å away) move about 0.05 Å inwards.", "Much of the conduction-band bottom lies on La, whose 4f levels r²SCAN misplaces, so the defect's levels are less sure than usual. No run was made at a negative charge, since the search stops where PBEsol shows no level of the defect's own for more electrons, so such a state isn't ruled out.", "HSE06 often makes so wide a gap too narrow, by a few tenths of an eV or, in the widest, by over 2 eV, so levels may lie further from one edge or both than is given, and one just inside the true gap may be missed."]}, "run_times": {"this_property": ["Our DFT code, r²SCAN single point (20 atoms, 32 k-points): 17 s on 4 vCPUs (AMD EPYC).", "Our DFT code, HSE06 single point with band energies (20 atoms, 16 k-points, bands at 1 k-point): 1.8 min on 16 vCPUs (AMD EPYC).", "Our DFT code, r²SCAN single point with band energies (20 atoms, 54 k-points, bands at 4 k-points): 24 s on 4 vCPUs (AMD EPYC).", "Our DFT code, r²SCAN DFPT Γ-point phonons, permittivity and Born charges with their ground state (20 atoms, 32 k-points, further k-points of its own for the field's response): 55 s on 16 vCPUs (AMD EPYC).", "pydefect, finite-size charge corrections, 10 runs: 2 to 6 s each on 4 vCPUs, summing to 29 s.", "Its runs, timed or not, include those on the perfect crystal, and the semilocal search for the defect's structures."]}}